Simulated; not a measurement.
{"material": "amorphous SiO₂/largely crystalline HfO₂ with an oxide layer of 50% Ga and 50% V", "family": "dipole layers between amorphous silica and largely crystalline hafnia", "design": {"dopant": "V", "codopant": "Ga", "share": 50}, "added_cations_1e14_per_cm2": {"Ga": 3.63, "V": 3.63}, "method": "Learned potentials made this structure. NEP89 quenched the two films, and PET-MAD relaxed them, and then, with every mass set to 25 u, melted the middle of the stack at 5000 K, held it at 3200 K for 4.5 ps, cooled it to 1400 K in 9 ps and then to 100 K, and relaxed it. r²SCAN at 500 eV (PAW, Γ point, dipole correction) then relaxed it for up to 12 steps, towards 0.12 eV/Å. Atoms tagged 0 stayed where the potentials put them, and those tagged 2 moved as one body. The undoped stacks' and crystalline oxides' values were calculated beforehand in the DFT code, with the same PAW files. A threshold shift is the vacuum step of a blank, which is the same stack with a layer of HfO₂, less this stack's.", "check_against_measurements": "This method missed its check: for six elements, differences between mean shifts were 0.32 V off, where 0.25 was allowed and predicting no change gives 0.44. That supports a large change's direction, and not its size. The other quantities are unchecked. No measured shift was compared for Ga. No measured shift was compared for V.", "limits": "There is no silicon channel, gate metal or fixed charge, and the layer was put at the interface by hand. The potentials have no explicit long-range electrostatics. PET-MAD's energies favour large dipoles more than r²SCAN's do, so it probably exaggerates differences between layers. The slab's free faces can set its gap. The melt's height is fixed by an assumed volume for each oxide, which the added thickness mostly repeats.", "note": "This is one small glass. Its step scatters from glass to glass by 0.6 to 1.2 V, depending on the layer, so only the mean of many is a prediction. A state's shares are as the DFT code divides it among the atoms, and another division would give other shares.", "zero_of_the_shifts": "The blank only adds HfO₂ to HfO₂, which should shift nothing, yet its vacuum step lies 0.26 ± 0.05 V from that of the stack with no layer, for an unknown cause. So the zero of these shifts is unsure by about that much, and those from the blank were mostly more negative than the measured ones. This layer's mean shift is negative from the blank and positive from the stack with no layer, so the calculation doesn't show which way it moves a threshold.", "threshold_shift_of_all_cells_V": {"mean": -0.063, "standard_error": 0.073, "cells": 124, "mean_from_the_stack_with_no_layer": 0.216}, "r2SCAN": {"vacuum_step_hafnia_less_silica_eV": -1.339, "slab_gap_eV": 1.42, "highest_filled_state_shares": {"Si": 0.0, "O": 0.95, "Hf": 0.04, "Ga": 0.0, "V": 0.0}, "lowest_empty_state_shares": {"Si": 0.01, "O": 0.26, "Hf": 0.02, "Ga": 0.0, "V": 0.71}, "threshold_shift_V": -0.44, "largest_force_left_eV_per_angstrom": 0.089, "dopants": {"Ga": {"effective_coordination_number": 3.79, "oxygen_bond_angstrom": 1.843, "share_of_its_oxygens_on_Si": 0.58, "share_of_its_oxygens_on_Hf": 0.42}, "V": {"effective_coordination_number": 4.15, "oxygen_bond_angstrom": 1.755, "share_of_its_oxygens_on_Si": 0.06, "share_of_its_oxygens_on_Hf": 0.88}}, "Si_O_Si_bridges": 41, "oxygens_on_one_Si": 14, "O_O_bonds": 0}, "structure_from_the_learned_potentials": {"cell_angstrom": [10.5, 10.5, 29.0], "elements": "Si O O Si O O O O O O O O O O Si O O O O Si O Si O Si O O O Si O O Si O Si Si O O O O O Si O O Si Si Si Si Si O O O O O O Si Si O O O Si Si Si Si O O O O O O Si Si O O O O O Hf O O Hf Hf O O O Hf Hf O Hf O Hf O O Hf O O O O O O O O O O Hf Hf O Hf O Hf Hf Hf O O Hf O O O O O O O O Hf O O O O O O Hf O O Hf O Hf Hf O Hf O Hf Hf Hf O O O O O O O O Ga Ga O O O O O O O V V O Ga V O O O Ga V", "tags": "011000001100101101111111010100100110011011101011111001101100001100000110122221121212221222111222221221211121111121112211121121211222111122212122111111111111111111111111", "positions_angstrom": [[5.218, 5.362, 7.827], [1.43, 6.072, 11.248], [8.116, 3.758, 9.199], [4.324, 3.213, 5.938], [1.137, 1.319, 5.753], [6.629, 0.207, 5.956], [0.399, 10.289, 7.908], [4.559, 6.758, 7.268], [2.69, 4.691, 9.469], [2.457, 1.491, 12.841], [2.836, 3.386, 5.296], [2.194, 7.564, 6.484], [0.717, 8.126, 9.857], [7.838, 1.337, 8.073], [1.702, 3.412, 9.151], [9.526, 6.009, 9.834], [4.456, 1.588, 6.066], [9.053, 9.404, 9.509], [6.816, 7.026, 11.226], [10.023, 3.113, 13.825], [5.602, 5.577, 9.358], [4.636, 9.609, 9.246], [4.608, 0.032, 10.615], [7.664, 4.649, 14.538], [0.028, 6.51, 5.335], [9.554, 10.119, 12.076], [10.154, 7.907, 7.489], [0.143, 6.829, 10.668], [5.563, 3.87, 5.062], [4.366, 4.037, 7.36], [1.978, 2.746, 11.964], [4.326, 9.26, 6.115], [7.028, 4.199, 5.763], [9.403, 4.698, 8.897], [9.731, 7.216, 11.975], [3.38, 8.829, 8.48], [7.637, 2.713, 5.972], [5.458, 8.265, 9.603], [6.0, 1.15, 12.83], [1.472, 2.885, 6.032], [4.073, 6.408, 11.135], [7.129, 10.132, 11.04], [4.948, 8.606, 14.889], [0.607, 7.782, 6.165], [2.856, 5.344, 10.973], [0.201, 0.11, 6.286], [8.706, 10.383, 10.764], [4.072, 5.181, 15.055], [0.504, 3.2, 12.552], [8.966, 1.919, 13.783], [3.704, 9.58, 14.818], [1.792, 2.91, 7.624], [9.182, 0.542, 5.975], [5.49, 6.845, 10.383], [7.79, 2.185, 9.461], [9.522, 5.233, 7.385], [6.378, 2.021, 10.272], [1.939, 2.352, 10.367], [10.381, 8.952, 8.721], [7.81, 1.194, 6.471], [5.103, 0.162, 6.508], [3.623, 8.076, 7.054], [0.163, 3.816, 9.317], [8.926, 1.452, 10.363], [5.194, 0.178, 8.116], [0.514, 9.245, 5.451], [6.644, 5.122, 7.058], [0.252, 3.848, 5.559], [9.777, 5.136, 5.798], [5.967, 0.75, 11.25], [2.941, 4.086, 12.016], [8.309, 4.967, 5.076], [0.313, 1.117, 17.941], [5.43, 8.537, 22.114], [5.432, 5.818, 21.929], [1.934, 7.073, 23.511], [1.933, 5.819, 21.929], [0.713, 0.261, 15.648], [8.804, 4.976, 19.28], [5.428, 1.817, 23.503], [5.316, 9.174, 18.471], [3.679, 0.524, 23.867], [3.482, 1.138, 18.474], [7.18, 9.655, 22.4], [0.181, 4.41, 22.417], [1.928, 3.292, 22.121], [1.95, 0.103, 19.607], [7.177, 2.965, 23.937], [8.927, 1.817, 23.505], [8.93, 3.296, 22.124], [8.785, 2.869, 19.196], [3.588, 5.96, 16.743], [3.154, 1.697, 15.722], [7.18, 8.219, 23.933], [1.924, 0.569, 21.916], [8.934, 5.824, 21.935], [8.927, 0.57, 21.916], [1.932, 8.539, 22.113], [1.995, 7.034, 16.326], [0.178, 2.964, 23.938], [5.429, 0.566, 21.915], [7.153, 4.308, 17.89], [3.68, 4.407, 22.41], [1.82, 3.979, 19.615], [0.061, 4.585, 20.262], [5.508, 4.335, 19.232], [3.682, 8.221, 23.932], [1.032, 7.352, 17.99], [7.379, 2.322, 17.627], [7.144, 1.264, 14.499], [2.106, 5.671, 18.497], [7.035, 7.384, 19.354], [5.431, 7.071, 23.512], [0.563, 3.074, 15.18], [3.704, 10.006, 20.362], [1.841, 3.128, 17.658], [7.177, 0.523, 23.872], [3.684, 5.776, 23.884], [7.078, 5.866, 15.451], [5.978, 2.165, 19.189], [9.243, 4.532, 14.146], [3.681, 9.656, 22.396], [7.134, 4.682, 20.337], [9.635, 6.912, 18.88], [7.181, 5.776, 23.89], [1.977, 8.882, 18.642], [8.931, 8.542, 22.122], [0.978, 2.018, 20.014], [9.603, 1.268, 19.921], [5.431, 3.292, 22.118], [0.188, 5.777, 23.893], [1.927, 1.817, 23.504], [7.194, 9.86, 20.264], [5.456, 0.298, 19.794], [2.2, 0.129, 14.247], [3.719, 4.072, 20.225], [0.182, 9.658, 22.398], [0.176, 0.523, 23.873], [8.933, 7.074, 23.518], [8.596, 8.763, 18.991], [7.18, 4.41, 22.415], [6.993, 3.253, 14.933], [3.678, 2.965, 23.933], [0.185, 8.22, 23.932], [10.458, 9.843, 20.137], [10.05, 4.383, 17.435], [6.283, 9.538, 14.878], [6.33, 1.291, 16.372], [10.059, 8.95, 17.358], [10.056, 8.732, 13.073], [7.945, 6.779, 12.538], [1.198, 9.123, 13.582], [4.905, 7.63, 16.283], [8.619, 10.326, 15.486], [4.352, 3.771, 17.449], [8.584, 7.89, 13.976], [4.963, 6.189, 18.366], [7.521, 8.242, 17.194], [9.927, 0.061, 16.698], [5.963, 7.701, 18.066], [5.137, 7.556, 13.684], [5.515, 5.907, 14.288], [0.104, 2.935, 16.839], [6.98, 5.229, 13.112], [9.123, 2.077, 16.508], [8.489, 0.312, 18.343], [7.78, 8.644, 15.42], [3.38, 2.325, 17.208]]}, "structure_after_r2SCAN": {"cell_angstrom": [10.5, 10.5, 29.0], "elements": "Si O O Si O O O O O O O O O O Si O O O O Si O Si O Si O O O Si O O Si O Si Si O O O O O Si O O Si Si Si Si Si O O O O O O Si Si O O O Si Si Si Si O O O O O O Si Si O O O O O Hf O O Hf Hf O O O Hf Hf O Hf O Hf O O Hf O O O O O O O O O O Hf Hf O Hf O Hf Hf Hf O O Hf O O O O O O O O Hf O O O O O O Hf O O Hf O Hf Hf O Hf O Hf Hf Hf O O O O O O O O Ga Ga O O O O O O O V V O Ga V O O O Ga V", "tags": "011000001100101101111111010100100110011011101011111001101100001100000110122221121212221222111222221221211121111121112211121121211222111122212122111111111111111111111111", "positions_angstrom": [[5.218, 5.362, 7.827], [1.443, 6.072, 11.233], [8.121, 3.758, 9.201], [4.324, 3.213, 5.938], [1.137, 1.319, 5.753], [6.629, 0.207, 5.956], [0.399, 10.289, 7.908], [4.559, 6.758, 7.268], [2.695, 4.693, 9.461], [2.42, 1.5, 12.807], [2.836, 3.386, 5.296], [2.194, 7.564, 6.484], [0.731, 8.129, 9.846], [7.838, 1.337, 8.073], [1.707, 3.416, 9.141], [9.534, 6.011, 9.817], [4.456, 1.588, 6.066], [9.056, 9.396, 9.522], [6.822, 6.959, 11.243], [10.029, 3.146, 13.763], [5.597, 5.576, 9.357], [4.635, 9.612, 9.249], [4.604, 0.043, 10.615], [7.748, 4.714, 14.596], [0.028, 6.51, 5.335], [9.537, 10.109, 12.088], [10.154, 7.907, 7.489], [0.163, 6.822, 10.638], [5.563, 3.87, 5.062], [4.366, 4.037, 7.36], [1.962, 2.753, 11.925], [4.326, 9.26, 6.115], [7.028, 4.199, 5.763], [9.409, 4.693, 8.89], [9.752, 7.202, 11.944], [3.38, 8.829, 8.48], [7.637, 2.713, 5.972], [5.455, 8.27, 9.64], [5.995, 1.19, 12.827], [1.472, 2.885, 6.032], [4.082, 6.392, 11.146], [7.124, 10.151, 11.051], [5.004, 8.634, 14.802], [0.607, 7.782, 6.165], [2.864, 5.336, 10.967], [0.201, 0.11, 6.286], [8.702, 10.384, 10.767], [4.132, 5.223, 14.987], [0.478, 3.231, 12.469], [8.905, 2.009, 13.701], [3.768, 9.613, 14.714], [1.792, 2.91, 7.624], [9.182, 0.542, 5.975], [5.492, 6.834, 10.39], [7.793, 2.185, 9.456], [9.522, 5.233, 7.385], [6.379, 2.033, 10.267], [1.948, 2.342, 10.339], [10.381, 8.952, 8.721], [7.81, 1.194, 6.471], [5.103, 0.162, 6.508], [3.623, 8.076, 7.054], [0.17, 3.818, 9.32], [8.922, 1.45, 10.366], [5.194, 0.178, 8.116], [0.514, 9.245, 5.451], [6.644, 5.122, 7.058], [0.252, 3.848, 5.559], [9.777, 5.136, 5.798], [5.959, 0.771, 11.245], [2.937, 4.078, 12.007], [8.309, 4.967, 5.076], [0.396, 1.185, 17.81], [5.488, 8.656, 21.975], [5.489, 5.937, 21.79], [1.991, 7.191, 23.372], [1.99, 5.938, 21.79], [0.751, 0.244, 15.586], [8.859, 5.04, 19.154], [5.486, 1.936, 23.364], [5.355, 9.275, 18.368], [3.736, 0.643, 23.728], [3.535, 1.231, 18.348], [7.237, 9.773, 22.261], [0.238, 4.528, 22.278], [1.985, 3.411, 21.982], [2.006, 0.192, 19.482], [7.234, 3.083, 23.798], [8.984, 1.936, 23.366], [8.987, 3.414, 21.985], [8.752, 2.906, 18.973], [3.649, 6.044, 16.66], [3.228, 1.751, 15.617], [7.237, 8.337, 23.794], [1.981, 0.687, 21.777], [8.992, 5.942, 21.797], [8.984, 0.689, 21.778], [1.99, 8.658, 21.974], [2.062, 7.121, 16.223], [0.235, 3.082, 23.8], [5.486, 0.685, 21.776], [7.19, 4.575, 17.794], [3.737, 4.526, 22.271], [1.865, 4.034, 19.483], [0.109, 4.635, 20.127], [5.557, 4.437, 19.18], [3.739, 8.339, 23.793], [1.092, 7.421, 17.877], [7.373, 2.623, 17.329], [7.168, 1.218, 14.479], [2.156, 5.723, 18.372], [7.055, 7.518, 19.347], [5.488, 7.189, 23.373], [0.6, 2.988, 15.067], [3.775, 10.148, 20.228], [1.93, 3.194, 17.515], [7.234, 0.641, 23.733], [3.741, 5.894, 23.745], [7.141, 5.992, 15.396], [6.033, 2.327, 18.995], [9.315, 4.586, 14.157], [3.738, 9.774, 22.257], [7.215, 4.753, 20.23], [9.686, 6.948, 18.772], [7.238, 5.894, 23.751], [2.022, 8.944, 18.564], [8.988, 8.66, 21.983], [0.987, 2.092, 19.883], [9.609, 1.34, 19.759], [5.488, 3.41, 21.979], [0.246, 5.895, 23.754], [1.984, 1.936, 23.365], [7.264, 10.036, 20.114], [5.514, 0.45, 19.633], [2.224, 0.125, 14.191], [3.755, 4.166, 20.108], [0.239, 9.776, 22.259], [0.233, 0.641, 23.734], [8.99, 7.193, 23.379], [8.675, 8.811, 18.929], [7.237, 4.528, 22.276], [7.174, 3.323, 15.204], [3.735, 3.083, 23.794], [0.242, 8.339, 23.793], [10.499, 9.926, 20.024], [10.098, 4.343, 17.294], [6.352, 9.554, 14.786], [6.337, 1.287, 16.315], [10.122, 8.939, 17.241], [10.09, 8.712, 13.038], [7.99, 6.731, 12.52], [1.236, 9.116, 13.52], [4.96, 7.696, 16.204], [8.662, 10.309, 15.359], [4.45, 3.863, 17.339], [8.625, 7.858, 13.937], [4.983, 6.303, 18.321], [7.573, 8.275, 17.15], [9.93, 0.059, 16.615], [6.008, 7.786, 18.036], [5.207, 7.581, 13.601], [5.567, 5.929, 14.203], [0.167, 2.878, 16.745], [7.026, 5.142, 13.134], [9.16, 2.035, 16.408], [8.652, 0.261, 18.191], [7.814, 8.607, 15.369], [3.478, 2.418, 17.081]]}, "run_times": ["melt and quench of 2 cells with the learned potential PET-MAD, 64 runs (168 atoms): 2,579 to 6,578 s each on 4 vCPUs (AMD EPYC, Intel Xeon).", "r²SCAN relaxation, 128 runs (168 atoms): 126 to 1,663 s each on 16 vCPUs (AMD EPYC, Intel Xeon).", "HSE06 single point, 4 runs (168 atoms): 616 to 1,709 s each on 16 vCPUs (AMD EPYC, Intel Xeon)."]}